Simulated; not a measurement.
{"molecule": "RuO2", "what": "The cross section and rate for the ionisation of ruthenium dioxide by electrons, with its polarisability, in the gas", "formula": "O2Ru", "about": "Each species is calculated as one molecule in vacuum, in its lowest form found. Molecules are chosen to fill series, and some have never been made.", "series": ["The ions of MO2, in the gas", "The ions of RuOₙ, in the gas", "The ions of RuO2Hₙ, in the gas", "The ions of RuO2Fₙ, in the gas", "The ions of RuO2Clₙ, in the gas", "The ions of RuO2Brₙ, in the gas", "The ions of RuO2Iₙ, in the gas", "The ions of RuO2(OH)ₙ, in the gas"], "method": {"structure": "The lowest form found of the neutral, a singlet, from starts that the learned potential OrbMol-v2 proposed. It was relaxed in ωB97X-D3(BJ), in PySCF.", "cross_section": "The binary-encounter-Bethe (BEB) model of Kim and Rudd (Phys. Rev. A 50, 3954), a formula with no fitted constant, on the binding and kinetic energies of Hartree–Fock orbitals from PySCF 2.15.1. Those are in def2-TZVP. The level with the largest share (72%) of the orbital that ωB97X-D3(BJ)'s ion lacks is moved to ωB97M-V's vertical ionisation energy, as is any that lies above that, and the others keep Hartree–Fock's energies, which are often too deep. The rates depend strongly on those levels, so they're rougher than the peak. It's the total over all the ions that a collision gives, but leaves out excitation followed by autoionisation. Orbitals of like energies are listed together. Atoms beyond Ne have that basis uncontracted, and SBKJC core potentials, after Huo and Kim (Chem. Phys. Lett. 319, 576). Ionisation from those cores is left out.", "on_G₀W₀'s_levels": "The same sum, on ωB97X-D3(BJ)'s orbitals in that basis, with their binding energies from PySCF's G₀W₀ (density-fitted, by analytic continuation), and with no level moved. Each estimates a band of the photoelectron spectrum, without spin–orbit coupling, though beyond about 20 eV a real band often breaks up into satellites. Levels that DFT puts deeper than 40 eV only keep DFT's energies, and are marked so. A level's make-up is Löwdin's, in the free atoms' orbitals.", "dipole_and_polarisability": "ωB97M-V without its VV10 term, in PySCF, with all electrons in x2c-TZVPPall and diffuse functions. The polarisability is the electronic part alone, from the dipole in small static fields."}, "checks_against_measurements": ["On 1 measured peak cross section of a transition metal's compound, BEB on Hartree–Fock's levels is off by 0.30 Å² (2.0%), but that is too few to judge. BEB on G₀W₀'s levels is off by 9.7%.", "The rates, and the cross sections away from the peak, aren't checked.", "On 23 measured first photoelectron bands of transition metals' compounds (mostly closed shells), G₀W₀ is off by a mean of 0.25 eV (2.6%) and at most 0.7 eV, which passes the limit of 5% that was set beforehand. Their deeper levels aren't checked.", "On 16 measured polarisabilities (of hydrides, halides, three metallocenes and OsO4), ωB97M-V is off by a mean of 0.31 Å³ (3.6%), which passes the limit of 6% that was set beforehand, as do its trends. Its mean signed error is -2.2%, and its largest is 0.93 Å³. Its differences between related molecules are 11% off, and 23 of the 23 that are clearly not zero have the right sign."], "doubts": ["Some of these results are doubtful; see the notes after them."], "vertical_ionisation_energy_eV": {"ωB97M-V": 10.41, "PBE0-D3(BJ)": 10.18, "r²SCAN-D4": 9.78, "B2GP-PLYP-D3(BJ)": 9.78, "CCSD(T)": 9.96}, "Hartree–Fock_orbitals_[binding_eV,kinetic_eV,electrons]": [[12.0, 62.8, 2, "moved to the ionisation energy"], [12.1, 64.7, 2], [13.0, 71.1, 2], [14.0, 64.8, 4], [16.2, 56.4, 4], [17.8, 67.2, 2], [33.2, 86.1, 2], [35.3, 79.5, 2], [63.1, 60.6, 4], [64.5, 58.8, 2], [90.9, 37.3, 2], [560.3, 794.7, 4]], "BEB_cross_section_Å²": {"12 eV": 0.123, "15 eV": 0.669, "20 eV": 2.09, "30 eV": 4.29, "50 eV": 6.31, "70 eV": 6.99, "100 eV": 7.18, "200 eV": 6.22, "500 eV": 3.94, "1000 eV": 2.46}, "its_peak": {"eV": 94, "Å²": 7.18}, "BEB_rate_coefficient_for_Maxwellian_electrons_m³_per_s": {"kT = 2 eV": {"value": 1e-16, "with_the_methods'_highest_and_lowest_ionisation_energies": [1e-16, 1.3e-16]}, "kT = 3 eV": {"value": 9.8e-16, "with_the_methods'_highest_and_lowest_ionisation_energies": [9.8e-16, 1.1e-15]}, "kT = 5 eV": {"value": 7.3e-15, "with_the_methods'_highest_and_lowest_ionisation_energies": [7.3e-15, 7.9e-15]}, "kT = 10 eV": {"value": 4.2e-14, "with_the_methods'_highest_and_lowest_ionisation_energies": [4.2e-14, 4.4e-14]}}, "on_G₀W₀'s_levels": {"G₀W₀_levels_[binding_eV,kinetic_eV,electrons,make-up]": [[10.1, 67.4, 4, "74% Ru 4d, 24% O 2p"], [11.5, 72.4, 2, "96% O 2p"], [12.3, 61.5, 4, "74% O 2p, 26% Ru 4d"], [14.7, 59.0, 4, "55% O 2p, 43% Ru 4d"], [15.4, 69.0, 2, "59% O 2p, 27% Ru 4d"], [27.8, 87.7, 2, "94% O 2s"], [29.4, 81.0, 2, "76% O 2s"], [54.7, 60.6, 4, "100% Ru 4p", "DFT's"], [57.1, 59.2, 2, "94% Ru 4p", "DFT's"], [78.9, 37.4, 2, "97% Ru 4s", "DFT's"], [523.8, 793.9, 4, "100% O 1s", "DFT's"]], "BEB_cross_section_Å²": {"12 eV": 0.331, "15 eV": 1.29, "20 eV": 3.16, "30 eV": 5.63, "50 eV": 7.84, "70 eV": 8.54, "100 eV": 8.64, "200 eV": 7.36, "500 eV": 4.59, "1000 eV": 2.85}, "its_peak": {"eV": 88, "Å²": 8.67}, "BEB_rate_coefficient_for_Maxwellian_electrons_m³_per_s": {"kT = 2 eV": 2e-16, "kT = 3 eV": 1.7e-15, "kT = 5 eV": 1.1e-14, "kT = 10 eV": 5.8e-14}, "agreement": "Its first level, at 10.08 eV, is 4% below ωB97M-V's vertical ionisation energy without its spin–orbit shift. Its peak is 21% above that on Hartree–Fock's levels, and its rate at kT = 3 eV is 76% above theirs."}, "in_ωB97M-V": {"dipole_moment_D": 1.73, "mean_polarisability_Å³": 5.69}, "atoms_in_ωB97X-D3(BJ)_Å": "Ru 0.000 0.000 0.000; O -0.846 -1.419 -0.095; O 1.166 0.994 0.625", "notes_on_the_results": {"doubts": ["ωB97M-V is 0.46 eV from CCSD(T) for the vertical ionisation energy, so the main value is unsure."]}, "run_times": ["ωB97X-D3(BJ) relaxations of a neutral species, with its vibrations, and its single points in four functionals and with spin–orbit coupling, and its ions at that structure, its Hartree–Fock orbitals and its dipole in small fields, in PySCF (3 atoms): 394 s on 4 vCPUs (AMD EPYC).", "ωB97X-D3(BJ) single points of a neutral and its cation, with the neutral's Hartree–Fock orbitals and G0W0 levels, in PySCF (3 atoms): 21 s on 4 vCPUs (Intel Xeon)."]}